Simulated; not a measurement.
{"property": "capture of carriers at a defect's level", "host": "β-Ga₂O₃", "formula": "Ga2O3", "space_group": "C2/m", "defect": "Fe on a site of Ga next to N on a site of O", "symbol": "Fe_Ga–N_O", "level": "(+2/+1)", "lies_on": "site 2 of Ga's 2 kinds (6 O at a mean 2.00 Å in the crystal) and site 3 of O's 3 kinds (3 Ga at a mean 1.87 Å in the crystal)", "method": "Every value is calculated by DFT, and not measured, in our plane-wave PAW DFT code. Each is under its method's name: the screened hybrid HSE06; DD-r²SCAN, which is r²SCAN with a share of 1/ε∞ = 0.265 of unscreened exact exchange; the middle-range hybrid HISS; or plain r²SCAN, whose gap is too narrow. The cell has 170 sites, on r²SCAN's lattice, with one mean-value k-point and smooth cutoffs centred on 510 eV (HSE06 and HISS) and 540 eV (DD-r²SCAN and r²SCAN). Each charge's start came from a search of many sites, shapes and spins in r²SCAN and HSE06, on an earlier build. HSE06 relaxed those starts. To find two states that a downhill path joins, one charge's structure is then given the other charge and relaxed. Each method relaxed both states at those spins, and followed each along the line through the minima, with closed shells kept unpolarised. Lower electronic states were searched for at both minima's structures, and not at the other points. The points take a looser SCF tolerance than the default, which moved a test's energy by under 0.2 meV. Where the carrier leaves its orbital on the defect, the difference of the two curves is extended as a straight line. Levels have Kumagai and Oba's correction (Phys. Rev. B 89, 195205), and count from that method's own band edges. The ions beyond the cell are added, as a second vibration that a point charge displaces, to the relaxation energies, Huang–Rhys factors, light, barriers and cross-sections. Cross-sections follow Alkauskas, Yan and Van de Walle (Phys. Rev. B 90, 075202), on each method's anharmonic curves. All take HSE06's electron–phonon coupling with the bands within 26 meV of the edge, uncorrected for the cell's charge, and a point charge's Sommerfeld factor at HSE06's harmonic mean mass. That analysis is by our own code. There is no spin–orbit coupling, dispersion term, vibrational entropy or narrowing of the gap by vibrations.", "lab_check": {"result": "This kind missed most of the marks that were set before it was compared with measurements. Only its levels passed. The figures are HSE06's, mostly for Si, Ge and GaN, and no gate oxide or silicon nitride was checked.", "levels": "Passed in HSE06 and DD-r²SCAN, and missed in the other two. 55 of 57 were found, and missed by 0.13 eV on average (10% of the gap), and by up to 0.67. DD-r²SCAN's missed by 0.13, HISS's by 0.18 and r²SCAN's by 0.28. Differences within a host missed by 0.14 eV, which is 90% of their mean size, though those over 0.2 eV had the right sign in 93% of pairs. The only three in oxides (Ga₂O₃ and ZnO) were all about 0.4 eV too shallow (34 to 71% of their depth). HSE06's gaps of GaN and AlN are 8% too narrow, and the other hybrids' 5 to 16% too wide. Oxides' gaps may be further off.", "relaxation_energies": "Missed. 20 were too large by 0.17 eV on average (53% of the measured mean), as an offset and not a factor, and the other hybrids' were larger still. In GaN about 0.07 eV of that comes from how the measured ones are defined. Changes within a host were good to 28%, and those over 0.1 eV had the right sign in 96% of pairs. Ten phonon energies were 37% too low, largely as they leave out the ions beyond the cell.", "light": "Missed. All 16 energies were too low, by 0.45 eV on average (17%; DD-r²SCAN's missed by 12% and HISS's by 11%) and by up to 1.3 in ZnO, though changes over 0.2 eV within a host all had the right sign. Ten widths in GaN were within 11% on average, but their order was unreliable.", "cross_sections": "Missed badly. 30 of 44 got a value. The 16 that release under three times their relaxation energy were off by a median factor of 10, and by up to 10⁵. The other 14 were off by a median factor of about 6,000, and by up to 10¹⁰ or more, nearly all too low, as were all 7 at attractive centres.", "barriers": "Missed. The cross-sections' own had a value for only 11, which missed by 0.02 eV on average, or as much as their size. Of the 16 classical barriers on the curves, 8 were under 0.1 eV, and the rest were 0.12 to 2.3 eV. So a high barrier or a small cross-section here doesn't show that the real capture is slow."}, "known_error": "A random sample, of 69 levels of 25 defects, was repeated in HSE06 in a cell about twice as large, at one k-point. In gaps over 2 eV the levels moved by 0.3% of the gap on average, the relaxation energies by 1.5% of their mean and the barriers by 5% of theirs. In narrower gaps those were 1.3%, 7% and 27%, the last mostly in a few cases. Cross-sections typically moved under twofold, but at worst by over 10⁵ (in Ge). By the later, fuller set of those repeats, about one in nine distances between the minima, and one in seven Huang–Rhys factors, moved by 10% or more. Searching 26 crossings in all coordinates changed their barriers by about 20% of their mean, and lowered 5 by over 0.1 eV. In a small cell, VASP's HSE06 repeated 172 sums of the two relaxation energies to 0.3% of their mean in the wider gaps, and to 0.5% in the narrower. In one more it ended in another electronic state, and was 55% higher. A barrier that rests on an extended curve is rough. Searching 61 defects again, with three times the random moves, found a lower state at 7 of their 183 stable charges (4%).", "definitions": "Q is the mass-weighted distance along the straight line from the higher charge's minimum (x = 0) to the lower's (x = 1). A charge's relaxation energy is its energy at the other's structure above its own minimum. Its phonon energy is from the cell's curvature along Q about that minimum, and its Huang–Rhys factor counts the phonons in its relaxation. A barrier on the curves is the least classical energy at which the two states meet, with the carrier at its band's edge. Tunnelling or a crossing off the line can make a real activation energy far lower, and a repulsive centre's field adds to it. Marcus's is (released − λ)²/4λ, for the mean relaxation energy λ, where the two are within twofold. A capture is inverted if it releases more than the final charge's relaxation energy. Light's energies are vertical ones, between the level and that band's edge. They're given where they lie in the gap and both charges keep the carrier on the defect, and don't show that it glows. A width is at half height, for a Gaussian. It takes one vibration along the line for all those in the cell, and so is narrower than they would give wherever soft and stiff ones both take part. A cross-section is for direct capture by many phonons alone, into one final structure, and is the coefficient over √(3kT/m), with the density-of-states mass. It leaves out capture through excited or hydrogen-like states, other vibrations, Auger capture and light, so a real one can be far larger. The carrier is taken to be in its band, though many oxides trap holes by themselves. A host's atom between the sites, with an empty site beside it, has sometimes just swung aside by about 1 Å, with its bonds whole. A small v is a vacancy.", "notes_with_values_in_HSE06_unless_they_name_another_method": ["In this host HSE06 traps a hole with no defect, about 0.24 eV from its band's edge. So a defect binds one only by as much as its level is deeper than that.", "Some of these results are doubtful; see the notes after them."], "band_gap_eV": {"HSE06": 4.21, "DD-r²SCAN": 5.54, "HISS": 5.39, "r²SCAN": 3.02}, "level_above_valence_band_eV": {"HSE06": 0.69, "DD-r²SCAN": 1.31, "HISS": 1.2, "r²SCAN": 0.4}, "distance_between_the_minima_u½Å": {"HSE06": 1.87, "DD-r²SCAN": 2.24, "HISS": 2.28, "r²SCAN": 1.87}, "longest_move_of_an_atom_Å": {"HSE06": 0.09, "DD-r²SCAN": 0.15, "HISS": 0.14, "r²SCAN": 0.17}, "part_of_each_relaxation_energy_from_ions_beyond_the_cell_eV": 0.3, "states": [{"charge": 2, "net_spin_μB": 4, "structure_in_HSE06": "One Fe lies on a 6-fold site of Ga, with 5 O at 1.91 to 2.08 Å and 1 N at 2.16 Å. One N lies 0.70 Å from a 3-fold site of O, with 1 O at 1.39 Å, 2 Ga at 2.04 to 2.05 Å and 1 Fe at 2.16 Å. Those two atoms are 2.16 Å apart.", "relaxation_energy_eV": {"HSE06": 0.86, "DD-r²SCAN": 1.08, "HISS": 1.13, "r²SCAN": 0.78}, "phonon_energy_meV": {"HSE06": 39, "DD-r²SCAN": 39, "HISS": 39, "r²SCAN": 37}, "Huang_Rhys_factor": {"HSE06": 18.0, "DD-r²SCAN": 24.0, "HISS": 25.0, "r²SCAN": 17.0}}, {"charge": 1, "net_spin_μB": 5, "structure_in_HSE06": "One Fe lies on a 6-fold site of Ga, with 5 O at 1.93 to 2.13 Å and 1 N at 2.09 Å. One N lies 0.62 Å from a 3-fold site of O, with 1 O at 1.51 Å, 2 Ga at 1.96 Å and 1 Fe at 2.09 Å. Those two atoms are 2.09 Å apart.", "relaxation_energy_eV": {"HSE06": 1.05, "DD-r²SCAN": 1.38, "HISS": 1.42, "r²SCAN": 0.96}, "phonon_energy_meV": {"HSE06": 42, "DD-r²SCAN": 43, "HISS": 43, "r²SCAN": 38}, "Huang_Rhys_factor": {"HSE06": 22.0, "DD-r²SCAN": 29.0, "HISS": 30.0, "r²SCAN": 21.0}}], "electron_capture": {"reaction": "Fe_Ga–N_O(+2) + e⁻ → Fe_Ga–N_O(+1)", "centre": "attractive", "energy_released_eV": {"HSE06": 3.52, "DD-r²SCAN": 4.23, "HISS": 4.19, "r²SCAN": 2.62}, "Marcus's_barrier_eV": {"HSE06": 1.73, "DD-r²SCAN": 1.83, "HISS": 1.66, "r²SCAN": 0.88}, "emitted_light_eV": {"HSE06": 2.47, "DD-r²SCAN": 2.85, "HISS": 2.77, "r²SCAN": 1.66}, "its_width_at_0_K_eV": {"HSE06": 0.57, "DD-r²SCAN": 0.64, "HISS": 0.64, "r²SCAN": 0.54}, "absorbed_light_that_frees_the_carrier_eV": {"DD-r²SCAN": 5.31, "HISS": 5.32}, "doubts_on_the_cross_section": "In HSE06 the capture releases over three times its relaxation energy, where one vibration gives far too little, and other routes usually take over. An attractive centre often captures much faster through its hydrogen-like states.", "direct_multiphonon_cross_section_at_300_K_cm²": {"HSE06": "under 1e-24", "DD-r²SCAN": "under 1e-24", "HISS": "under 1e-24", "r²SCAN": 1.3e-20}, "in_HSE06": {"coupling_eV_per_u½Å": 0.011, "coupling_taken_at": "Fe_Ga–N_O(+1)", "Sommerfeld_factor_at_300_K": 15.0}}, "hole_capture": {"reaction": "Fe_Ga–N_O(+1) + h⁺ → Fe_Ga–N_O(+2)", "centre": "repulsive", "energy_released_eV": {"HSE06": 0.69, "DD-r²SCAN": 1.31, "HISS": 1.2, "r²SCAN": 0.4}, "barrier_on_the_curves_eV": {"HSE06": 0.01, "DD-r²SCAN": 0.02, "HISS": 0.0, "r²SCAN": 0.06}, "Marcus's_barrier_eV": {"HSE06": 0.02, "DD-r²SCAN": 0.0, "HISS": 0.0, "r²SCAN": 0.06}, "emitted_light_eV": {"DD-r²SCAN": 0.23, "HISS": 0.07}, "absorbed_light_that_frees_the_carrier_eV": {"HSE06": 1.74, "DD-r²SCAN": 2.69, "HISS": 2.62, "r²SCAN": 1.36}, "doubts_on_the_cross_section": "A point charge overstates the repulsion of so heavy or weakly screened a carrier.", "direct_multiphonon_cross_section_at_300_K_cm²": {"HSE06": 4.9e-20, "DD-r²SCAN": 6.6e-20, "HISS": 9.8e-20, "r²SCAN": 9.8e-21}, "its_range_among_the_hybrids_in_decades": 0.3, "in_HSE06": {"coupling_eV_per_u½Å": 0.017, "coupling_taken_at": "Fe_Ga–N_O(+2)", "Sommerfeld_factor_at_300_K": 1.4e-05, "coefficient_at_300_K_cm³_per_s": 3e-13, "cross_section_cm²": {"150 K": 1.8e-21, "450 K": 2.1e-19}, "its_activation_energy_near_300_K_eV": 0.1}}, "agreement_between_methods": {"the_level_lies": {"in the gap's lower half": "HSE06, DD-r²SCAN, HISS and r²SCAN"}, "the_lower_barrier_on_the_curves_is": {"the hole's": "HSE06, DD-r²SCAN, HISS and r²SCAN"}, "the_electron's_capture_is": {"inverted": "HSE06, DD-r²SCAN, HISS and r²SCAN"}, "the_hole's_capture_is": {"not inverted": "HSE06 and r²SCAN", "inverted": "DD-r²SCAN and HISS"}, "range_of_λ_among_the_hybrids_as_percent_of_its_mean": 28}, "atoms_in_HSE06": {"orbital_that_takes_the_carrier": "By Löwdin's projections at x = 0.5 and one k-point, which can make like atoms differ, it has 47% on N1 (mostly p), 11% on Fe1 (mostly d) and 8% on O1 (mostly p), and 1% on the half of the atoms that is furthest from the defect.", "bonds_and_near_distances_that_change_most_Å_from_+2_to_+1": ["Ga3–O1 2.420 → 2.252", "O1–N1 1.387 → 1.511", "Ga2–N1 2.045 → 1.959", "Ga1–N1 2.041 → 1.957", "Fe1–N1 2.157 → 2.091", "O4–Fe1 1.942 → 2.004"], "columns": "atom | place at x = 0, in Å from the defect's middle | move to x = 1, in Å | moments at x = 0 and 1, in μB | Bader charges likewise", "nearest_atoms": ["Fe1 | 1.07 0.00 -0.16 | -0.03 0.00 -0.03 | 3.99 4.20 | 1.93 1.93", "N1 | -1.07 0.00 0.16 | 0.03 0.00 -0.08 | -0.41 0.10 | -0.59 -0.91", "O1 | -1.26 0.00 1.54 | -0.08 0.00 0.03 | -0.13 0.01 | -0.84 -0.94", "O2 | 1.18 1.49 -1.34 | 0.07 0.03 -0.02 | 0.15 0.15 | -1.29 -1.32", "O3 | 1.19 -1.50 -1.35 | 0.06 -0.03 -0.02 | 0.15 0.15 | -1.29 -1.32", "O4 | 2.90 0.00 0.46 | 0.01 0.00 0.04 | 0.12 0.11 | -1.30 -1.34", "Ga1 | -1.96 1.60 -0.74 | 0.02 -0.06 0.01 | -0.01 0.01 | 1.93 1.91", "Ga2 | -1.96 -1.60 -0.75 | 0.02 0.07 0.01 | -0.01 0.01 | 1.93 1.91", "O5 | 0.88 -1.54 1.20 | 0.01 -0.04 0.02 | 0.05 0.07 | -1.31 -1.33", "O6 | 0.87 1.54 1.21 | 0.01 0.04 0.02 | 0.05 0.07 | -1.31 -1.33", "Ga3 | -3.66 0.01 1.86 | 0.08 0.00 -0.03 | -0.01 0.00 | 2.02 2.03"]}, "curves_in_HSE06": {"columns": "x | Q in u½Å | the cell's energy in eV above its own minimum, of Fe_Ga–N_O(+2) | of Fe_Ga–N_O(+1). Brackets mark a point that the curve leaves out, as one charge's electrons are changing their state there or before it, and a dash one that wasn't obtained.", "points": ["-1.88 | -3.50 | 2.615 | 6.418", "-1.41 | -2.63 | 1.416 | 4.466", "-0.95 | -1.77 | 0.617 | 2.901", "-0.48 | -0.90 | 0.153 | 1.664", "0.00 | 0.00 | 0.000 | 0.749", "0.25 | 0.47 | 0.038 | 0.419", "0.50 | 0.93 | 0.148 | 0.186", "0.75 | 1.40 | 0.324 | 0.046", "1.00 | 1.87 | 0.561 | 0.000", "1.44 | 2.68 | 1.108 | 0.139", "1.91 | 3.56 | (1.619) | 0.599", "2.39 | 4.45 | – | 1.399", "2.89 | 5.40 | – | 2.598"]}, "host_crystal": {"primitive_cell_Å": ["0.0000 3.0398 0.0000", "-1.3888 0.0000 5.6410", "6.1283 -1.5199 0.0022"], "supercell_matrix": [[-2, -2, -1], [-4, 1, 0], [1, -1, -2]], "nearest_image_Å": 12.6, "means_over_directions_in_r²SCAN": {"optical_permittivity": 3.78, "static_permittivity": 11.0, "mean_longitudinal_optical_phonon_meV": 80}, "masses_of_one_band_and_valley_in_HSE06": {"electron": {"density_of_states": 0.27, "harmonic_mean": 0.27}, "hole": {"density_of_states": 3.7, "harmonic_mean": 3.6}}}, "notes_on_the_results": {"notes_with_values_in_HSE06_unless_they_name_another_method": ["This Fe_Ga–N_O(+2) lies 0.37 eV above the lowest that was found at that charge, which lies on site 1 of Ga's 2 kinds (4 O at a mean 1.84 Å in the crystal) and site 1 of O's 3 kinds (3 Ga at a mean 1.91 Å in the crystal) and is no longer the defect as it's named. The level between the two charges' lowest states, which needs a change of site, is at 1.06 eV from the valence band's edge.", "Fe_Ga–N_O(+2) has opposed moments, and may be a broken-symmetry stand-in for its true spin state.", "In r²SCAN the search's lowest Fe_Ga–N_O(+1) had a net spin of 1 μB, but that method's values here are at HSE06's spin.", "In the search for starts this pair at +2 lay above its separated parts at every Fermi level, so there it isn't bound, and would last only while they can't move."]}, "run_times": ["HSE06 relaxation and search for lower electronic states in our DFT code, 4 runs (170 atoms): 37 to 47 s each on one H100.", "HSE06 in our DFT code: both charges' relaxations, the points of both curves, and the searches for lower electronic states (170 atoms): 373 s on one H100.", "HSE06 relaxation of the perfect supercell, and band edges in the primitive cell, in our DFT code (170 atoms): 19 s on one H200.", "HSE06 electron–phonon couplings with the band edges in our DFT code (170 atoms): 225 s on one H100.", "DD-r²SCAN in our DFT code: both charges' relaxations, the points of both curves, and the searches for lower electronic states (170 atoms): 411 s on one H100.", "DD-r²SCAN relaxation of the perfect supercell, and band edges in the primitive cell, in our DFT code (170 atoms): 17 s on one H200.", "HISS in our DFT code: both charges' relaxations, the points of both curves, and the searches for lower electronic states (170 atoms): 364 s on one H100.", "HISS relaxation of the perfect supercell, and band edges in the primitive cell, in our DFT code (170 atoms): 51 s on one H200.", "r²SCAN in our DFT code: both charges' relaxations, the points of both curves, and the searches for lower electronic states (170 atoms): 1,820 s on 32 vCPUs (AMD EPYC 9755).", "r²SCAN relaxation of the perfect supercell, and band edges in the primitive cell, in our DFT code (170 atoms): 20 s on 32 vCPUs (AMD EPYC)."]}